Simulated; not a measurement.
{"material": "amorphous SiO₂/largely crystalline HfO₂ with an oxide layer of Ge, at 10.9×10¹⁴ cations/cm²", "family": "thinner and thicker dipole layers between amorphous silica and largely crystalline hafnia", "design": {"dopant": "Ge", "codopant": null, "share": 50, "cations": 12}, "added_cations_1e14_per_cm2": {"Ge": 10.88}, "method": "Learned potentials made this structure. NEP89 quenched the two films, and PET-MAD relaxed them, and then, with every mass set to 25 u, melted the middle of the stack at 5000 K, held it at 3200 K for 4.5 ps, cooled it to 1400 K in 9 ps and then to 100 K, and relaxed it. r²SCAN at 500 eV (PAW, Γ point, dipole correction) then relaxed it for up to 12 steps, towards 0.12 eV/Å. Atoms tagged 0 stayed where the potentials put them, and those tagged 2 moved as one body. The undoped stacks' and crystalline oxides' values were calculated beforehand in the DFT code, with the same PAW files. A threshold shift is the vacuum step of a blank, which is the same stack with a layer of HfO₂, less this stack's. The blank's layer has as many cations as this one. What HSE06 adds to the blank is taken from a blank with eight. No cell was tested for whether bonds still join the silica to the hafnia.", "check_against_measurements": "At this dose the method failed its check. With La, Al and Y, mean shifts from the blank were 0.37 V off, where predicting no shift gives 0.29, though the three came out in the measured order. From the stack with no layer, which wasn't the check's zero, they were 0.20 V off. The measured values were interpolated or scaled from other doses, and the other elements and quantities are unchecked at this one. No measured shift was compared for Ge.", "limits": "There is no silicon channel, gate metal or fixed charge, and the layer was put at the interface by hand. The potentials have no explicit long-range electrostatics. PET-MAD's energies favour large dipoles more than r²SCAN's do, so it probably exaggerates differences between layers. The slab's free faces can set its gap. The melt's height is fixed by an assumed volume for each oxide, which the added thickness mostly repeats.", "note": "This is one small glass. Its step scatters from glass to glass by 0.6 to 1.2 V, depending on the layer, so only the mean of many is a prediction. A state's shares are as the DFT code divides it among the atoms, and another division would give other shares.", "zero_of_the_shifts": "The blank only adds HfO₂ to HfO₂, which should shift nothing, yet its vacuum step lies 0.41 ± 0.05 V from that of the stack with no layer, for an unknown cause. So the zero of these shifts is unsure by about that much, and those from the blank were mostly more negative than the measured ones. This layer's mean shift is negative from the blank and positive from the stack with no layer, so the calculation doesn't show which way it moves a threshold.", "threshold_shift_of_all_cells_V": {"mean": -0.323, "standard_error": 0.074, "cells": 127, "mean_from_the_stack_with_no_layer": 0.088}, "r2SCAN": {"vacuum_step_hafnia_less_silica_eV": 0.508, "slab_gap_eV": 3.059, "highest_filled_state_shares": {"O": 0.94, "Si": 0.0, "Hf": 0.06, "Ge": 0.0}, "lowest_empty_state_shares": {"O": 0.61, "Si": 0.05, "Hf": 0.03, "Ge": 0.3}, "threshold_shift_V": -2.257, "largest_force_left_eV_per_angstrom": 0.252, "dopants": {"Ge": {"effective_coordination_number": 4.06, "oxygen_bond_angstrom": 1.76, "share_of_its_oxygens_on_Si": 0.19, "share_of_its_oxygens_on_Hf": 0.5}}, "Si_O_Si_bridges": 44, "oxygens_on_one_Si": 7, "O_O_bonds": 0}, "structure_from_the_learned_potentials": {"cell_angstrom": [10.5, 10.5, 31.0], "elements": "O Si O O O Si Si Si Si O O Si O O O O Si O O O O O O Si O Si O O O O O Si O O O O Si O O Si O O Si O Si Si O O O Si Si Si Si O Si Si O Si O O O Si Si O O O O O O O O O O Hf O O O Hf Hf Hf O O O Hf O O O O Hf Hf Hf Hf O Hf Hf O O O O O Hf Hf O O O Hf Hf Hf O O O O O O O Hf O O O O O O O Hf O O Hf Hf Hf O O Hf O O O O Hf O O O O O O Hf O O Ge O O Ge O O O Ge Ge O O O O Ge O Ge O Ge O O O O O O Ge O Ge O Ge Ge O O Ge O", "tags": "100111011111110000011000110101110111101010111000010100011101000001110001222211122121211111112122112221212221222211121112211212122111221122112212111111111111111111111111111111111111", "positions_angstrom": [[6.032, 1.029, 14.476], [4.524, 10.298, 6.105], [1.972, 4.996, 6.651], [3.271, 10.351, 10.166], [3.061, 6.475, 13.437], [0.838, 3.34, 11.892], [3.104, 3.962, 7.221], [9.903, 5.872, 13.263], [5.949, 8.758, 11.309], [0.573, 6.945, 12.93], [8.448, 6.286, 12.655], [10.038, 0.526, 11.385], [1.146, 0.552, 11.192], [3.895, 4.05, 11.2], [4.598, 0.019, 7.743], [3.506, 0.895, 5.441], [0.924, 6.164, 7.116], [7.426, 4.479, 6.498], [9.435, 8.549, 8.815], [0.017, 4.534, 12.541], [7.366, 1.453, 12.243], [1.912, 10.171, 7.046], [0.801, 6.593, 8.685], [9.848, 1.529, 6.449], [9.54, 5.65, 14.823], [8.183, 6.929, 11.205], [3.828, 8.836, 5.88], [4.62, 1.8, 12.369], [4.62, 3.964, 6.554], [9.9, 2.224, 11.773], [2.32, 6.134, 10.91], [0.034, 7.679, 9.547], [3.237, 8.404, 8.399], [2.39, 8.633, 12.086], [5.138, 7.554, 12.021], [8.359, 3.496, 13.594], [2.009, 9.699, 10.92], [7.57, 10.186, 7.698], [2.149, 2.915, 12.759], [2.565, 8.672, 6.925], [9.066, 0.247, 10.123], [9.697, 3.078, 6.856], [3.793, 3.184, 12.581], [7.531, 8.4, 11.242], [2.064, 7.013, 12.286], [2.15, 1.126, 6.324], [9.974, 0.565, 7.762], [9.91, 5.659, 6.732], [6.497, 2.114, 7.085], [2.744, 4.676, 10.234], [7.138, 0.727, 6.514], [5.924, 0.977, 12.862], [8.919, 4.444, 7.204], [8.658, 4.427, 8.822], [4.135, 9.626, 9.028], [7.323, 4.569, 9.707], [5.441, 9.044, 9.796], [8.233, 2.802, 12.208], [6.092, 4.233, 8.7], [1.062, 8.801, 10.006], [2.488, 2.455, 7.22], [8.942, 10.105, 8.58], [6.124, 3.7, 7.157], [1.508, 7.546, 6.442], [8.492, 1.073, 5.67], [7.171, 6.061, 10.284], [7.617, 3.617, 10.981], [9.697, 6.886, 10.642], [3.309, 4.565, 8.686], [6.03, 0.002, 5.569], [0.724, 1.404, 5.592], [1.384, 3.728, 10.411], [3.519, 2.795, 23.741], [5.269, 3.912, 24.022], [0.022, 5.322, 23.54], [5.263, 5.283, 25.491], [7.068, 7.644, 20.315], [3.645, 0.402, 21.398], [7.141, 5.845, 21.548], [7.022, 1.329, 25.131], [7.02, 0.072, 23.549], [5.212, 1.531, 21.378], [1.768, 0.032, 25.503], [3.129, 5.614, 17.832], [7.017, 8.046, 23.732], [4.957, 9.362, 21.849], [10.187, 9.959, 19.753], [7.469, 1.531, 16.914], [2.523, 8.842, 15.843], [1.622, 2.886, 20.182], [0.338, 5.748, 21.476], [8.975, 0.863, 18.813], [3.508, 5.323, 23.54], [7.004, 2.513, 21.328], [8.773, 3.91, 24.025], [8.766, 5.285, 25.492], [10.421, 1.962, 19.753], [3.052, 4.232, 19.516], [8.775, 0.033, 25.501], [5.27, 0.033, 25.505], [5.267, 9.163, 24.032], [3.778, 5.263, 21.249], [3.516, 0.071, 23.548], [0.494, 7.441, 20.042], [0.022, 2.796, 23.742], [3.513, 6.574, 25.125], [1.77, 3.913, 24.028], [10.363, 0.448, 21.503], [0.021, 0.073, 23.544], [0.016, 8.047, 23.735], [5.273, 2.476, 25.551], [1.762, 7.726, 25.555], [8.389, 3.972, 21.967], [1.552, 9.445, 21.919], [6.894, 4.131, 15.523], [3.521, 1.326, 25.131], [5.714, 6.394, 14.491], [5.219, 6.619, 21.714], [3.178, 9.148, 19.977], [1.772, 2.475, 25.559], [5.267, 7.723, 25.553], [4.797, 1.824, 17.271], [1.771, 1.483, 21.639], [7.014, 6.576, 25.121], [8.744, 0.292, 14.818], [7.012, 5.322, 23.536], [5.08, 8.132, 20.277], [8.768, 9.164, 24.028], [0.022, 1.324, 25.132], [9.051, 6.605, 21.557], [6.618, 6.865, 17.467], [9.02, 8.261, 20.173], [7.024, 2.796, 23.738], [8.763, 7.725, 25.552], [2.996, 1.418, 19.465], [1.79, 4.178, 21.841], [1.765, 9.164, 24.029], [3.515, 8.046, 23.741], [10.115, 0.863, 17.232], [8.502, 1.217, 21.218], [1.766, 5.284, 25.502], [8.771, 2.476, 25.558], [9.085, 9.26, 21.909], [0.016, 6.577, 25.125], [10.073, 3.195, 15.606], [7.324, 4.874, 19.858], [5.313, 4.799, 15.094], [5.736, 10.005, 12.285], [1.159, 5.383, 17.427], [3.183, 1.362, 17.734], [4.53, 3.892, 13.807], [4.02, 8.778, 14.555], [0.158, 4.615, 19.808], [4.557, 7.391, 13.673], [6.272, 2.545, 17.834], [2.216, 6.708, 21.596], [9.015, 6.624, 18.614], [5.448, 4.107, 21.828], [4.005, 6.513, 19.506], [8.661, 4.174, 15.273], [6.038, 4.25, 17.868], [0.532, 1.897, 16.198], [7.162, 2.06, 19.282], [10.307, 10.191, 14.366], [0.64, 8.851, 15.064], [8.158, 9.399, 18.505], [9.85, 10.048, 12.642], [5.427, 9.173, 18.584], [2.804, 10.395, 16.937], [1.93, 2.492, 17.125], [1.906, 8.238, 20.713], [6.736, 9.285, 16.055], [7.208, 0.383, 15.586], [0.95, 1.002, 14.721], [6.774, 8.626, 17.682], [10.173, 5.351, 18.244], [4.076, 4.859, 16.297], [2.875, 7.417, 17.042], [7.382, 5.461, 18.218], [8.761, 4.547, 17.337]]}, "structure_after_r2SCAN": {"cell_angstrom": [10.5, 10.5, 31.0], "elements": "O Si O O O Si Si Si Si O O Si O O O O Si O O O O O O Si O Si O O O O O Si O O O O Si O O Si O O Si O Si Si O O O Si Si Si Si O Si Si O Si O O O Si Si O O O O O O O O O O Hf O O O Hf Hf Hf O O O Hf O O O O Hf Hf Hf Hf O Hf Hf O O O O O Hf Hf O O O Hf Hf Hf O O O O O O O Hf O O O O O O O Hf O O Hf Hf Hf O O Hf O O O O Hf O O O O O O Hf O O Ge O O Ge O O O Ge Ge O O O O Ge O Ge O Ge O O O O O O Ge O Ge O Ge Ge O O Ge O", "tags": "100111011111110000011000110101110111101010111000010100011101000001110001222211122121211111112122112221212221222211121112211212122111221122112212111111111111111111111111111111111111", "positions_angstrom": [[5.896, 0.988, 14.476], [4.524, 10.298, 6.105], [1.972, 4.996, 6.651], [3.215, 10.354, 10.132], [2.999, 6.426, 13.393], [0.805, 3.304, 11.866], [3.104, 3.962, 7.221], [9.876, 5.81, 13.296], [5.908, 8.748, 11.355], [0.511, 6.921, 12.933], [8.429, 6.246, 12.672], [9.958, 0.521, 11.403], [1.068, 0.482, 11.246], [3.835, 4.099, 11.251], [4.598, 0.019, 7.743], [3.506, 0.895, 5.441], [0.924, 6.164, 7.116], [7.426, 4.479, 6.498], [9.435, 8.549, 8.815], [0.043, 4.52, 12.532], [7.342, 1.47, 12.314], [1.912, 10.171, 7.046], [0.801, 6.593, 8.685], [9.848, 1.529, 6.449], [9.521, 5.557, 14.851], [8.152, 6.91, 11.237], [3.828, 8.836, 5.88], [4.632, 1.891, 12.351], [4.62, 3.964, 6.554], [9.86, 2.223, 11.739], [2.243, 6.133, 10.878], [0.013, 7.661, 9.554], [3.237, 8.404, 8.399], [2.352, 8.595, 12.059], [5.125, 7.566, 12.118], [8.437, 3.498, 13.611], [1.975, 9.677, 10.916], [7.57, 10.186, 7.698], [2.094, 2.824, 12.717], [2.565, 8.672, 6.925], [9.024, 0.257, 10.105], [9.697, 3.078, 6.856], [3.718, 3.204, 12.621], [7.489, 8.376, 11.28], [1.996, 6.987, 12.276], [2.15, 1.126, 6.324], [9.974, 0.565, 7.762], [9.91, 5.659, 6.732], [6.497, 2.114, 7.085], [2.707, 4.675, 10.237], [7.138, 0.727, 6.514], [5.874, 1.004, 12.867], [8.919, 4.444, 7.204], [8.658, 4.427, 8.822], [4.135, 9.626, 9.028], [7.321, 4.555, 9.717], [5.403, 9.014, 9.826], [8.209, 2.814, 12.244], [6.092, 4.233, 8.7], [1.046, 8.783, 9.981], [2.488, 2.455, 7.22], [8.942, 10.105, 8.58], [6.124, 3.7, 7.157], [1.508, 7.546, 6.442], [8.492, 1.073, 5.67], [7.15, 6.039, 10.303], [7.606, 3.593, 10.98], [9.653, 6.876, 10.631], [3.309, 4.565, 8.686], [6.03, 0.002, 5.569], [0.724, 1.404, 5.592], [1.362, 3.701, 10.384], [2.912, 2.829, 23.829], [4.662, 3.946, 24.11], [-0.585, 5.356, 23.628], [4.655, 5.317, 25.579], [6.483, 7.651, 20.378], [3.081, 0.431, 21.489], [6.548, 5.856, 21.628], [6.414, 1.363, 25.22], [6.412, 0.106, 23.638], [4.657, 1.54, 21.376], [1.161, 0.067, 25.592], [2.696, 5.605, 17.907], [6.409, 8.08, 23.821], [4.365, 9.391, 21.923], [9.608, 9.969, 19.853], [7.179, 1.334, 16.962], [2.338, 8.84, 15.858], [1.046, 2.902, 20.243], [-0.26, 5.764, 21.574], [8.679, 0.751, 18.631], [2.9, 5.357, 23.629], [6.473, 2.538, 21.434], [8.165, 3.945, 24.113], [8.158, 5.32, 25.58], [9.847, 1.97, 19.706], [2.515, 4.207, 19.59], [8.167, 0.067, 25.59], [4.662, 0.068, 25.593], [4.659, 9.198, 24.12], [3.198, 5.262, 21.349], [2.909, 0.105, 23.636], [-0.099, 7.46, 20.148], [-0.586, 2.83, 23.831], [2.905, 6.608, 25.214], [1.162, 3.947, 24.117], [9.753, 0.497, 21.626], [-0.586, 0.107, 23.632], [-0.592, 8.081, 23.824], [4.666, 2.51, 25.64], [1.154, 7.76, 25.644], [7.766, 4.092, 22.017], [0.959, 9.461, 22.012], [6.682, 4.097, 15.263], [2.913, 1.36, 25.22], [5.496, 6.393, 14.647], [4.619, 6.64, 21.794], [2.594, 9.148, 20.057], [1.165, 2.51, 25.647], [4.66, 7.757, 25.642], [4.478, 1.694, 17.445], [1.176, 1.511, 21.681], [6.407, 6.61, 25.209], [8.4, -0.343, 14.972], [6.405, 5.356, 23.624], [4.499, 8.141, 20.369], [8.16, 9.198, 24.116], [-0.586, 1.359, 25.22], [8.455, 6.633, 21.65], [6.103, 6.791, 17.523], [8.426, 8.279, 20.289], [6.416, 2.831, 23.826], [8.155, 7.76, 25.641], [2.436, 1.412, 19.513], [1.19, 4.194, 21.912], [1.158, 9.198, 24.117], [2.907, 8.081, 23.83], [9.974, 0.615, 17.18], [8.052, 1.459, 21.761], [1.159, 5.318, 25.59], [8.163, 2.51, 25.647], [8.458, 9.318, 21.979], [-0.592, 6.612, 25.214], [9.524, 3.026, 15.998], [6.536, 4.864, 19.894], [5.063, 4.792, 15.246], [5.683, 10.055, 12.236], [0.712, 5.519, 17.546], [2.81, 1.353, 17.82], [4.273, 3.896, 13.933], [3.812, 8.786, 14.534], [-0.384, 4.624, 19.873], [4.435, 7.392, 13.734], [5.996, 2.368, 17.927], [1.63, 6.718, 21.68], [8.449, 6.572, 18.815], [4.842, 4.115, 21.933], [3.435, 6.508, 19.581], [8.44, 4.214, 15.344], [5.87, 4.051, 17.657], [0.248, 1.842, 16.22], [6.875, 1.934, 19.386], [10.026, 10.143, 14.392], [0.535, 8.877, 14.966], [7.674, 9.312, 18.486], [9.617, 10.095, 12.652], [4.888, 9.121, 18.645], [2.444, 10.44, 16.915], [1.636, 2.512, 17.085], [1.32, 8.256, 20.818], [6.136, 9.218, 16.131], [6.901, 0.175, 15.636], [0.471, 1.124, 14.614], [6.238, 8.551, 17.76], [9.713, 5.437, 18.334], [3.789, 4.867, 16.419], [2.573, 7.379, 17.024], [6.921, 5.428, 18.288], [8.375, 4.746, 17.286]]}, "run_times": ["melt and quench of 2 cells with the learned potential PET-MAD, 64 runs (180 atoms): 3,212 to 9,440 s each on 4 vCPUs (AMD EPYC, Intel Xeon).", "r²SCAN relaxation, 128 runs (180 atoms): 86 to 940 s each on 16 vCPUs (AMD EPYC, Intel Xeon).", "HSE06 single point, 4 runs (180 atoms): 495 to 1,134 s each on 16 vCPUs (AMD EPYC)."]}